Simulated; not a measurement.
{"formula": "CuWO4", "space_group": "P-1", "property": "electronic permittivity and Born charges", "method": {"name": "HSE06 perturbation theory, with the ions held, on the structure from r²SCAN, in its magnetic order", "program": "dft", "known_error": "In our tests of HSE06 on 15 magnetic insulators, beside four in which it gave no value or didn't finish, the electronic permittivity was typically 6% from the measured one, and no crystal's mean error was much over 10%, except in two compounds of Eu, whose values were 20 and 51% too high."}, "notes": ["The indices and the reflectance, at normal incidence, hold well below the gap and above the vibrations, and the polarisability is by Clausius and Mossotti's relation. A single permittivity is a mean over directions, and the single index and the reflectance follow from the mean electronic permittivity. The principal indices are listed lowest first, and the birefringence is their spread.", "Tensors have x along a and y in the plane of a and b, and a Born tensor is that of the atom at its site's listed position, with a row for each direction of the field. An element's sites are numbered in the structure's order.", "The structure's stability wasn't tested in HSE06.", "The values leave out spin–orbit coupling.", "The remaining notes are on the crystal's structure and ground state.", "r²SCAN can choose the wrong magnetic order, or give one to a crystal that really has none."], "caution": "Some of these results are doubtful; see the notes after them.", "values": {"electronic_permittivity": 4.85, "refractive_index": 2.2, "principal_refractive_indices": [2.043, 2.248, 2.307], "birefringence": 0.264, "reflectance_below_the_gap": 0.141, "electronic_polarisability_Å3_per_formula_unit": 8.96, "electronic_permittivity_tensor": [[4.67, -0.29, -0.39], [-0.29, 5.19, -0.19], [-0.39, -0.19, 4.69]], "born_charges_e": [{"site": "Cu", "mean": 2.59, "tensor": [[2.86, -0.25, -0.35], [-0.23, 2.44, -0.19], [-0.3, -0.33, 2.47]]}, {"site": "W", "mean": 6.41, "tensor": [[5.3, -0.41, -0.43], [-0.52, 7.69, -0.3], [-0.38, 0.12, 6.25]]}, {"site": "O1", "mean": -2.33, "tensor": [[-2.39, 0.93, 1.42], [1.01, -1.94, -0.56], [1.55, -0.73, -2.67]]}, {"site": "O2", "mean": -2.11, "tensor": [[-2.33, 1.14, -1.2], [1.25, -2.05, 0.76], [-1.23, 0.79, -1.95]]}, {"site": "O3", "mean": -2.16, "tensor": [[-1.56, -0.57, -0.05], [-0.66, -3.17, 1.14], [-0.06, 0.83, -1.74]]}, {"site": "O4", "mean": -2.41, "tensor": [[-1.89, -0.83, 0.62], [-0.85, -2.97, -0.86], [0.42, -0.69, -2.36]]}]}, "measured": ["Measured: electronic permittivity 4.5 (along c, fit to index dispersion from interference fringes)."], "structure": {"cell": {"a": 4.721, "b": 4.873, "c": 5.872, "alpha": 87.89, "beta": 82.12, "gamma": 87.03}, "sites": [["Cu", "2i", 0.0066, 0.2471, 0.3448], ["W", "2i", 0.4779, 0.2551, 0.8278], ["O", "2i", 0.2348, 0.9038, 0.3806], ["O", "2i", 0.249, 0.4298, 0.6492], ["O", "2i", 0.2836, 0.9482, 0.9104], ["O", "2i", 0.2852, 0.4295, 0.1202]], "relaxed_in": "r²SCAN", "starting_structure": "a measured one from the Crystallography Open Database"}, "ground_state": {"method": "r²SCAN", "program": "dft", "energy_above_hull_meV_per_atom": 4, "magnetic_order": "antiferromagnetic"}, "notes_on_the_results": {"notes": ["Where the gap without exact exchange is narrow or closed, as it is here, HSE06's electronic permittivity can be far off.", "The remaining notes are on the crystal's structure and ground state.", "Without a U, the gap in r²SCAN of a compound with moments on an open d shell can be several times too narrow."]}, "run_times": {"this_property": ["HSE06 single point (24 atoms, 36 k-points, spin-polarised): 12 min on 16 vCPUs (AMD EPYC).", "HSE06 DFPT permittivity and Born charges with their ground state (24 atoms, 36 k-points, spin-polarised): 87 min on 16 vCPUs (AMD EPYC).", "Together these used 26 vCPU-hours."]}}